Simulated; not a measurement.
{"formula": "FeSeS", "space_group": "Pmn2_1", "property": "surface energy and band edges", "of": {"face": "(1 0 1)", "terminations": ["Se, with Fe at 0.56 Å beneath it as cut", "S, with Fe at 0.60 Å beneath it as cut"]}, "method": {"name": "r²SCAN on a slab, with HSE06 for the band edges that are marked so", "program": "dft", "known_error": "In our tests on ten faces, ionisation energies were on average 0.4 eV off in HSE06 and 0.8 in r²SCAN, and up to 1.1 and 1.7 too low (MgO), and seven faces' affinities 0.3 and 0.4 eV off on average, and up to 0.9 and 1.2; the surface energy is untested."}, "notes": ["The slab has no spin, so any moment that Fe would take up at the face is left out.", "The band edges are the crystal's own, and leave out the face's states in the gap, which either side may hold.", "The cut breaks 6.2 Fe–S (2.28 Å) and 6.2 Fe–Se (2.35 Å) bonds per nm², for the two new faces together.", "The slab's two sides differ, so its energy and stress are their means, and any pair of numbers is in the order of the terminations.", "The slab is bare and stoichiometric. A learned potential (PET-OMat) chose its cut and starting positions, from which r²SCAN relaxed it, with its middle held. A reconstruction may have been missed."], "caution": "Some of these results are doubtful; see the notes after them.", "values": {"mean_surface_energy_J_per_m2": 0.85, "ionisation_energy_eV": [5.02, 5.1], "electron_affinity_eV": [4.01, 4.09], "ionisation_energy_hse06_eV": [5.36, 5.59], "electron_affinity_hse06_eV": [3.59, 3.82], "empty_surface_states_below_conduction_bottom_eV": 0.19, "mean_tensile_surface_stress_averaged_over_directions_N_per_m": 0.4, "outer_atoms_move_out_from_slab_middle_A": [{"Se": 0.01}, {"S": -0.15}]}, "structure": {"cell": {"a": 3.482, "b": 5.588, "c": 4.611}, "sites": [["Fe", "2a", 0, 0.2378, 0], ["Se", "2a", 0, 0.6264, 0.201], ["S", "2a", 0, 0.8806, 0.785]], "relaxed_in": "r²SCAN", "starting_structure": "a calculated one from the Open Quantum Materials Database", "slab": {"atoms": 42, "thickness_A": 19.4, "surface_cell": {"a": 5.59, "b": 5.78, "gamma": 90.0}}}, "ground_state": {"method": "r²SCAN", "program": "dft", "energy_above_hull_meV_per_atom": 32, "magnetic_order": "none"}, "notes_on_the_results": {"notes": ["The band edges in HSE06 rest on its gap for the crystal, of 1.77 eV. If this gap lies between the filled and the empty d levels of Fe, HSE06 may overstate it, since in pyrite it sets such levels over 1 eV farther apart than GW does (Zhang and Jiang, 2021, Front. Chem. 9, 747972).", "The remaining notes are on the crystal's structure and ground state.", "Another structure of this formula, one from Alexandria in space group P2_1/c, lies 5 meV per atom below the crystal.", "At its size, the gap in r²SCAN is typically 20 to 40% too narrow, by our tests, and can be under half the real one."]}, "run_times": {"this_property": ["The learned potential PET-OMat, first guess at the structure, which DFT may not use (6 atoms): 9 s on 4 vCPUs (Intel Xeon).", "The learned potential PET-OMat, screening and relaxations of candidate slabs, 3 runs (at most 128 atoms): from 38 s (1 face) to 2.5 min (13 faces) on 16 vCPUs, summing to 3.9 min.", "r²SCAN single point, 8 runs: from 14 s (6 atoms, 2,400 k-points) to 69 s (30 atoms, 160 k-points, cell with vacuum) on 16 vCPUs, summing to 4.0 min.", "r²SCAN single point, 9 runs: from 9 s (6 atoms, 144 k-points) to 71 s (24 atoms, 63 k-points, cell with vacuum) on 4 vCPUs, summing to 4.2 min.", "r²SCAN relaxation in a fixed cell, 6 runs (cell with vacuum): from 14 s (30 atoms, 9 k-points, 7 steps) to 52 s (30 atoms, 77 k-points, 4 steps) on 16 vCPUs (AMD EPYC), summing to 2.6 min.", "r²SCAN relaxation in a fixed cell (18 atoms, 20 k-points, cell with vacuum, 5 steps): 31 s on 4 vCPUs (AMD EPYC).", "r²SCAN single point with band energies, 2 runs (cell with vacuum): 32 s (24 atoms, 63 k-points, bands at 37 k-points) and 50 s (42 atoms, 30 k-points, bands at 28 k-points) on 16 vCPUs.", "r²SCAN single point with band energies, 2 runs (6 atoms, bands at 1 k-point): 6 s (72 k-points) and 8 s (192 k-points) on 4 vCPUs.", "HSE06 single point with band energies (6 atoms, 192 k-points, bands at 7 k-points): 35 s on 16 vCPUs (AMD EPYC).", "HSE06 single point, 3 runs (cell with vacuum): from 42 s (18 atoms, 20 k-points) to 2.1 min (18 atoms, 24 k-points) on 16 vCPUs, summing to 3.7 min.", "Together these used 4.6 vCPU-hours.", "These runs were for 3 cuts of its faces together."]}}